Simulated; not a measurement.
{"formula": "CaBiO2Cl", "space_group": "P2_1/m", "property": "elastic stiffness", "method": {"name": "r²SCAN, from the stresses under strains of about 1% with the atoms relaxed, at 0 K", "program": "dft", "known_error": "In our tests of r²SCAN on semiconductors and insulators without moments, the bulk modulus was typically 6% from the measured one (167 crystals), and the shear modulus 4%, mostly too high (57)."}, "notes": ["The constants are the independent ones, in Voigt's notation, with x along a and y in the plane of a and b.", "The first three moduli are a polycrystal's, as Hill's means of Reuss's and Voigt's bounds, and they give the sound speeds and the Debye temperature. The hydrostatic bulk modulus is a single crystal's, in the limit of zero pressure. The minimum conductivity is Cahill's estimate of what vibrations alone would carry in the same solid fully disordered, at high temperature, and isn't the crystal's.", "An elastically stable crystal can still have unstable vibrations.", "The values leave out spin–orbit coupling.", "The remaining notes are on the crystal's structure and ground state.", "With spin–orbit coupling a gap in r²SCAN is usually too narrow, so it needn't be nearer the real one than the gap without."], "caution": "Some of these results are doubtful; see the notes after them.", "values": {"bulk_modulus_GPa": 49.8, "shear_modulus_GPa": 20.9, "young_modulus_GPa": 55.0, "poisson_ratio": 0.32, "elastically_stable": true, "elastic_constants_GPa": {"C11": 58.0, "C12": 36.1, "C13": 26.7, "C22": 105, "C23": 48.4, "C33": 98.0, "C44": 46.0, "C55": 21.8, "C66": 12.8, "C15": -3.7, "C25": -10.8, "C35": -8.1, "C46": -16.3}, "density_g_per_cm3": 5.31, "hydrostatic_bulk_modulus_GPa": 45.9, "bulk_modulus_bounds_GPa": [45.9, 53.7], "shear_modulus_bounds_GPa": [15.7, 26.1], "universal_anisotropy_index": 3.5, "bulk_over_shear_modulus": 2.38, "young_moduli_along_x_y_z_GPa": [44.2, 68.8, 73.0], "linear_compressibilities_along_x_y_z_per_TPa": [13.1, 3.02, 5.61], "longitudinal_sound_speed_km_per_s": 3.83, "transverse_sound_speed_km_per_s": 1.98, "mean_sound_speed_km_per_s": 2.22, "debye_temperature_K": 244, "minimum_lattice_thermal_conductivity_W_per_m_K": 0.59}, "structure": {"cell": {"a": 6.432, "b": 4.106, "c": 7.758, "beta": 104.89}, "sites": [["Ca", "2e", 0.1727, 0.25, 0.4219], ["Bi", "2e", 0.1769, 0.25, 0.9076], ["O", "2e", 0.9725, 0.25, 0.098], ["O", "2e", 0.9906, 0.25, 0.6454], ["Cl", "2e", 0.5593, 0.25, 0.3187]], "relaxed_in": "r²SCAN", "starting_structure": "a calculated one from the Materials Project"}, "ground_state": {"method": "r²SCAN", "program": "dft", "energy_above_hull_meV_per_atom": 0, "magnetic_order": "none"}, "notes_on_the_results": {"notes": ["The crystal is so anisotropic that its polycrystal's shear modulus, and what follows from that, is only a rough guide.", "The remaining notes are on the crystal's structure and ground state.", "Without spin–orbit coupling, a wide gap in r²SCAN of an oxide of Bi is typically within about 10% of the measured edge of absorption."]}, "run_times": {"this_property": ["r²SCAN relaxation in a fixed cell for the elastic constants, 9 runs (10 atoms, 96 k-points): from 12 s (5 steps) to 19 s (6 steps) on 16 vCPUs (AMD EPYC), summing to 2.2 min."]}}